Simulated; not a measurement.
{"formula": "Nb3Mo", "space_group": "Fm-3m", "property": "optical response and colour of a metal", "method": {"name": "r²SCAN", "program": "dft", "known_error": "In our tests on 21 metals, its reflectance near 633 nm missed the measured one by 4 percentage points in the median, but by 19 to 28 in copper, TiN and AuAl₂, and in an earlier test by 38 in VN."}, "notes": ["The spectrum is that of independent particles, without local fields or spin–orbit coupling. The free electrons' damping isn't calculated, but taken as 0.1 eV. The transitions between bands are smeared by 0.1 eV, and their lifetimes, which would smooth peaks and dips, are left out.", "A reflectance is a flat surface's at normal incidence, and the colour is that of its mirror reflection in daylight. They and ε are means over polarisations. The film is free-standing and has that mean ε, and the sunlight is AM1.5G. The sphere is far smaller than the wavelength, and a value for a range is a mean over photon energy.", "The lowest plasmon is taken as the first energy at which ε₁ rises through zero with an ε₂ under 2, or under 5 if that zero is sharp. The strongest peak of energy loss can lie far higher. Over 8 eV ε₁ often grazes zero, so the plasmon can be many eV wide, and another zero could have counted. Its energy hasn't been tested against measurement."], "values": {"unscreened_plasma_energy_of_free_electrons_eV": 8.59, "lowest_plasmon_eV": 10.92, "interband_onset_eV": null, "reflectance_percent": {"450 nm": 59, "550 nm": 58, "633 nm": 58, "650 nm": 59}, "permittivity_at_633_nm": {"ε1": -2.7, "ε2": 22}, "interband_ε2": {"0.5 eV": 41, "0.75 eV": 22, "1 eV": 21, "1.25 eV": 17, "1.5 eV": 22, "2 eV": 22, "3 eV": 20, "5 eV": 21}, "plasmonic_quality_−ε1/ε2_at_633_nm": 0.12, "colour_CIELAB": {"L*": 81, "a*": 0, "b*": -1, "C*": 1}, "sunlight_absorbed_by_an_opaque_piece_percent": 31, "daylight_through_a_10_nm_film_percent": 18, "absorption_of_a_small_sphere_in_water_um2_per_um3": {"400 to 700 nm": 11, "700 to 1350 nm": 4.1}, "mean_interband_ε2_from_800_to_2500_nm": 21}, "structure": {"cell": {"a": 6.514}, "sites": [["Nb", "4a", 0, 0, 0], ["Nb", "8c", 0.25, 0.25, 0.25], ["Mo", "4b", 0.5, 0.5, 0.5]], "relaxed_in": "r²SCAN", "starting_structure": "a calculated one from the Open Quantum Materials Database"}, "ground_state": {"method": "r²SCAN", "program": "dft", "energy_above_hull_meV_per_atom": 21, "magnetic_order": "none"}, "notes_on_the_results": {"notes": ["The mean ε₁ first rises through zero at 3.80 eV, but with an ε₂ of 16 that is too damped to count as a plasmon. The lowest zero that is sharp, or has little loss, is the plasmon at 10.92 eV.", "Up to 8 eV, the mean ε₂ of the transitions between bands has local peaks of 24 at 2.2 eV and 23 at 4.6 eV. It is already over 1 at 0.3 eV, the lowest energy that is looked at, so no onset is given. A clear window, in which it stays under 1 just above the plasmon, is looked for only where the plasmon lies under 5 eV.", "Between 0.5 and 5 eV, a small sphere of it in water absorbs with its most prominent peak at 3.80 eV, where its cross-section for each volume is 25 μm² per μm³ and ε is 0.01 + 16i. The sphere's plasmon needs ε₁ near −3.5 and a small ε₂."]}, "run_times": {"this_property": ["r²SCAN single point with independent-particle optics (4 atoms, 1,024 k-points, 42 empty bands): 97 s on 4 vCPUs (AMD EPYC)."]}}